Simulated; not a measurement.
{"formula": "Pd2ZrAl", "space_group": "Fm-3m", "property": "relaxed structure and ground state", "method": {"name": "r²SCAN", "program": "ABINIT 10.8.3", "in_general": "The crystal is relaxed with density functional theory in ABINIT, a plane-wave PAW code, using r²SCAN, a meta-GGA functional, with spin. DFT starts from a learned potential's guess (PET-MAD or PET-OMat) where that lies near the starting structure, and from the starting structure too where the guess goes far. A few collinear magnetic orders are tried wherever a moment survives, and the relaxation keeps the starting symmetry unless such an order lowers it. All this is at 0 K, for perfectly ordered crystals, without zero-point energy, spin–orbit coupling, a Hubbard U or long-range dispersion forces. ABINIT's PAW files are the JTH set, which was made with PBE."}, "structure": {"cell": {"a": 6.432}, "sites": [["Pd", "8c", 0.25, 0.25, 0.25], ["Zr", "4a", 0, 0, 0], ["Al", "4b", 0.5, 0.5, 0.5]], "relaxed_in": "r²SCAN", "starting_structure": "a calculated one from the Materials Project", "before_relaxation": {"space_group": "Fm-3m", "cell": {"a": 6.425}, "sites": [["Pd", "8c", 0.25, 0.25, 0.25], ["Zr", "4a", 0, 0, 0], ["Al", "4b", 0.5, 0.5, 0.5]]}}, "values": {"volume_Å3_per_atom": 16.63, "density_g_per_cm3": 8.27, "formation_energy_eV_per_atom": -0.822, "band_gap_eV": 0.0, "magnetic_order": "none"}, "notes_on_the_results": {"notes": ["Relaxed Pd₂ZrAl: space group Fm-3m, 4 atoms in the primitive cell, 16.63 Å³ per atom, 8.27 g/cm³", "Neighbours: Pd has 4 Zr at 2.78 Å, 4 Al at 2.78 Å and 6 Pd at 3.22 Å. Zr has 8 Pd at 2.78 Å and 6 Al at 3.22 Å. Al has 8 Pd at 2.78 Å and 6 Zr at 3.22 Å.", "Formation energy: −0.822 eV per atom, from fcc Pd (space group Fm-3m, ferromagnetic in r²SCAN, unlike the real metal; the moments lower it by about 10 meV per atom), ω-Zr (space group P6/mmm, lower in r²SCAN than its usual form) and fcc Al (space group Fm-3m).", "Magnetism: no moments. No lower state came from starting with parallel spins.", "Band gap (r²SCAN): none, so it is a metal. The density of states at the Fermi level, averaged over about 0.1 eV, is 0.65 per eV per atom."]}, "run_times": {"this_calculation": ["ABINIT, r²SCAN single point, 3 runs (4 atoms, light settings): from 38 s (7×7×7 k-mesh) to 81 s (7×7×7 k-mesh, spin-polarised) on 16 vCPUs (AMD EPYC), summing to 2.8 min.", "The learned potential PET-OMat, finite-difference Hessian to precondition DFT's relaxation, 2 runs (4 atoms): 9 s each on 4 vCPUs (Intel Xeon).", "ABINIT, r²SCAN relaxation, 2 runs (4 atoms, 2 steps): 79 s (7×7×7 k-mesh) and 2.4 min (12×12×12 k-mesh) on 16 vCPUs (AMD EPYC).", "ABINIT, r²SCAN single point with band energies (4 atoms, 9×9×9 k-mesh, bands at 72 k-points): 81 s on 16 vCPUs (AMD EPYC).", "Together these used 2.1 vCPU-hours."]}}